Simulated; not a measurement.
{"formula": "Sr3Ir2O7", "space_group": "P2/c", "property": "magnetic ground state among collinear orders", "method": {"name": "r²SCAN", "program": "The DFT code, and the DFT code for spin–orbit coupling, in r²SCAN's locally collinear form", "known_error": "On insulators without a U in our tests, it told rightly whether a magnet has a net moment or is an antiferromagnet in 124 of 135, missed measured ordered moments by 0.4 μB on average, and gave an order to 9 of 22 that really have none. Its competing phases and elements may have used one too. Put on one zero, their energies agreed within 0.13 meV per atom in nine of ten, but about one magnetic run in fifty ended in another state."}, "notes": ["The moments are spins alone, and a site's is that within a sphere whose radius is about 0.4 of its atom's shortest bond. That holds only a third to three quarters of a 4d or 5d ion's spin.", "A label such as O2 counts that element's sites, in the structure's order.", "The values with spin–orbit coupling rest on a further run, with no atom moved and the spins started along c. All the others leave it out.", "With spin–orbit coupling a gap in r²SCAN is usually too narrow, so it needn't be nearer the real one than the gap without.", "The magnetic orders were compared without spin–orbit coupling, which is strong on Ir, and can change which is lowest."], "caution": "Some of these results are doubtful; see the notes after them.", "structure": {"cell": {"a": 10.825, "b": 5.516, "c": 5.496, "beta": 104.43}, "sites": [["Sr", "2e", 0, 0.2436, 0.25], ["Sr", "4g", 0.3744, 0.251, 0.4415], ["Ir", "4g", 0.1947, 0.2517, 0.8459], ["O", "2e", 0, 0.7717, 0.25], ["O", "4g", 0.1886, 0.4418, 0.5357], ["O", "4g", 0.1975, 0.0587, 0.1551], ["O", "4g", 0.388, 0.2555, 0.9416]], "relaxed_in": "r²SCAN", "starting_structure": "a calculated one from the Materials Project"}, "values": {"magnetic_order": "antiferromagnetic", "kind_of_order_is_decided_in_this_method": true, "net_moment_μB_per_formula_unit": 0.0, "site_moments_μB": {"Ir": [0.35, -0.35], "O2": [0.12, -0.12]}, "with_spin_orbit": {"sizes_of_spin_moments_μB": {"Ir": 0.16}}, "without_it_on_the_same_k_points": {"sizes_of_spin_moments_μB": {"Ir": 0.35}}, "list_of_orders": [{"order": "parallel spins (0.5 μB on Ir)", "energy_meV_per_magnetic_atom": 0}, {"order": "spins opposed in none of the Ir–Ir pairs at 3.90 Å, none at 4.07 Å and all at 6.96 Å", "energy_meV_per_magnetic_atom": 0.5}, {"order": "the ground state's order (spins opposed in half of the Ir–Ir pairs at 3.90 Å, all at 4.07 Å and 3/4 at 6.96 Å)", "energy_meV_per_magnetic_atom": 2.4}, {"order": "spins opposed in half of the Ir–Ir pairs at 3.90 Å, all at 4.07 Å and 1/4 at 6.96 Å", "energy_meV_per_magnetic_atom": 2.6}]}, "ground_state": {"method": "r²SCAN", "program": "The DFT code, and the DFT code for spin–orbit coupling, in r²SCAN's locally collinear form", "energy_above_hull_meV_per_atom": 30}, "notes_on_the_results": {"notes": ["By their coarse meshes of k-points, the list's energies can be several meV off.", "The crystal's relaxation began in space group Ccce with 24 atoms in the primitive cell, and didn't keep that symmetry.", "Spins are parallel out to 3.88 Å, and opposed in all of the Ir–Ir pairs at 3.91 Å and in all at 4.08 Å. The pairs that O bridges at over 140° are Ir–O–Ir at 3.88 Å (154°), all parallel; and Ir–O–Ir at 3.91 Å (154°) and 4.08 Å (173°), all opposed.", "This is the lowest state found from 17 collinear starts. The list's distances and energies, per Ir, are from rougher runs with fewer k-points, on the structure relaxed from parallel spins. With the two compared states relaxed and with the full k-points, this state lies 2.8 meV per Ir below parallel spins. The list leaves out further states, from +6.5 up.", "Without a U, the gap in r²SCAN of a compound with moments on an open d shell can be several times too narrow.", "The two runs' gaps are none with the coupling and 0.15 eV without it, where one under 0.05 eV counts as none. The run with the coupling was started afresh, and also from larger moments. The starts ended within 0.1 meV per atom of each other, and the first is given. With the coupling, single spins ended up to 16° from their starting order and axis, so its changes include that.", "With spin–orbit coupling, Ir's spin density can point many ways within each atom, and r²SCAN has no unique form for that. The run with it takes the locally collinear form, which follows the spin's direction at each point. The gap and Ir's spin can depend strongly on that choice, and on the code. The projected form, which is the DFT code's default and takes only the spin along one axis, tends to give narrower gaps, and the multicollinear form wider ones. None is known to be the most accurate.", "The integral of the spin density's size, whatever its direction, is 0.73 μB per formula unit with the coupling and 1.47 without it."]}}